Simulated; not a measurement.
{"material": "amorphous SiO₂/largely crystalline HfO₂ with an oxide layer of 50% C and 50% Gd", "family": "dipole layers between amorphous silica and largely crystalline hafnia", "design": {"dopant": "Gd", "codopant": "C", "share": 50}, "added_cations_1e14_per_cm2": {"C": 3.63, "Gd": 3.63}, "method": "Learned potentials made this structure. NEP89 quenched the two films, and PET-MAD relaxed them, and then, with every mass set to 25 u, melted the middle of the stack at 5000 K, held it at 3200 K for 4.5 ps, cooled it to 1400 K in 9 ps and then to 100 K, and relaxed it. r²SCAN in VASP at 420 eV (PAW, Γ point, dipole correction) then relaxed it for up to 12 steps, towards 0.12 eV/Å. Atoms tagged 0 stayed where the potentials put them, and those tagged 2 moved as one body. A threshold shift is the vacuum step of a blank, which is the same stack with a layer of HfO₂, less this stack's. The learned potential is poor for open 4f shells, so it melted Y in place of Gd, and only the DFT relaxation tells the two apart. There Gd is trivalent, with its 4f electrons held in the core, so their levels are left out of the gap. In trials with C alone, no chain of bonds joined the silica to the hafnia in 12 of 16 cells. The shift of such a cell is that of two separate faces with the oxide between them, and not of a bonded gate stack. About half of the carbon was free CO₂. Our DFT code has no PAW file of Eu, Gd or Yb with 4f in the core, so VASP calculated these cells. The undoped ones are our DFT code's.", "check_against_measurements": "This method missed its check: for six elements, differences between mean shifts were 0.32 V off, where 0.25 was allowed and predicting no change gives 0.44. That supports a large change's direction, and not its size. The other quantities are unchecked. No measured shift was compared for C. Measured with Gd alone, in other stacks: about −0.35 V from a cap of unknown dose, though +0.11 V without the gate's silicon overlayer (Caraveo-Frescas et al., Applied Physics Letters, 2012).", "limits": "There is no silicon channel, gate metal or fixed charge, and the layer was put at the interface by hand. The potentials have no explicit long-range electrostatics. PET-MAD's energies favour large dipoles more than r²SCAN's do, so it probably exaggerates differences between layers. The slab's free faces can set its gap. The melt's height is fixed by an assumed volume for each oxide, which the added thickness mostly repeats.", "note": "This is one small glass. Its step scatters from glass to glass by 0.6 to 1.2 V, depending on the layer, so only the mean of many is a prediction. A state's shares are of its weight inside VASP's PAW spheres, and another division would give other shares.", "zero_of_the_shifts": "The blank only adds HfO₂ to HfO₂, which should shift nothing, yet its vacuum step lies 0.26 ± 0.05 V from that of the stack with no layer, for an unknown cause. So the zero of these shifts is unsure by about that much, and those from the blank were mostly more negative than the measured ones.", "threshold_shift_of_all_cells_V": {"mean": -0.53, "standard_error": 0.09, "cells": 125, "mean_from_the_stack_with_no_layer": -0.276}, "r2SCAN": {"vacuum_step_hafnia_less_silica_eV": -1.519, "slab_gap_eV": 4.534, "highest_filled_state_shares": {"Si": 0.01, "O": 0.97, "Hf": 0.0, "Gd": 0.02, "C": 0.0}, "lowest_empty_state_shares": {"Si": 0.0, "O": 0.15, "Hf": 0.85, "Gd": 0.0, "C": 0.0}, "threshold_shift_V": 0.039, "largest_force_left_eV_per_angstrom": 0.842, "dopants": {"C": {"effective_coordination_number": 2.48, "oxygen_bond_angstrom": 1.231, "share_of_its_oxygens_on_Si": 0.0, "share_of_its_oxygens_on_Hf": 0.3}, "Gd": {"effective_coordination_number": 4.86, "oxygen_bond_angstrom": 2.264, "share_of_its_oxygens_on_Si": 0.44, "share_of_its_oxygens_on_Hf": 0.44}}, "Si_O_Si_bridges": 44, "oxygens_on_one_Si": 8, "O_O_bonds": 0}, "structure_from_the_learned_potentials": {"cell_angstrom": [10.5, 10.5, 30.0], "elements": "Si O Si O O O O O O Si O O Si O O O Si O O O Si O O O Si O O O O O Si O Si Si Si Si Si Si O O O O O Si Si O O O Si O O Si O Si Si O O Si O Si O O O O Si O O O O O Si O O Hf O O O O O O O O Hf Hf O Hf O O Hf O O O O O O O O O Hf Hf Hf Hf Hf Hf Hf O Hf O O O O O Hf Hf Hf Hf O O O Hf O O O Hf O O O Hf O O O O O Hf Hf O O O O Hf O Hf O O O O Gd C O O Gd O O O C O Gd O O O O Gd O O C C", "tags": "0010100110000100011111110000010100001110001101101101011001100100011011102112212211121121212121122212121112211112112122112222112222121221121212211111111111111111111111", "positions_angstrom": [[4.132, 8.754, 5.996], [2.688, 8.373, 5.294], [8.113, 10.302, 12.266], [7.721, 10.191, 6.357], [8.265, 8.69, 12.191], [3.812, 10.216, 6.604], [1.936, 1.716, 6.114], [6.089, 2.793, 10.986], [2.941, 10.028, 19.047], [5.612, 3.394, 6.708], [0.353, 2.418, 8.204], [10.269, 0.332, 6.71], [8.254, 7.881, 8.531], [1.39, 6.31, 10.056], [8.756, 3.938, 7.966], [3.432, 5.638, 8.414], [9.342, 2.672, 8.797], [1.467, 1.544, 10.657], [2.039, 7.783, 12.116], [5.509, 5.2, 10.301], [3.581, 8.031, 11.597], [5.295, 4.443, 12.793], [3.643, 3.224, 10.084], [9.905, 6.719, 11.823], [0.407, 1.832, 6.666], [3.043, 1.366, 8.383], [9.001, 9.326, 8.514], [4.945, 4.82, 6.284], [0.233, 7.231, 5.615], [9.404, 0.474, 11.46], [9.237, 6.753, 6.054], [3.46, 7.895, 9.96], [8.638, 3.799, 6.339], [2.546, 6.866, 9.039], [3.883, 5.871, 6.859], [1.753, 7.31, 6.141], [1.054, 6.535, 11.644], [4.986, 0.298, 11.815], [4.202, 9.419, 12.243], [9.83, 2.774, 5.838], [2.514, 5.866, 5.964], [5.71, 3.415, 8.312], [9.562, 2.815, 10.374], [10.429, 1.768, 11.314], [7.04, 8.724, 6.138], [7.162, 2.798, 13.596], [0.096, 2.455, 12.741], [8.46, 1.379, 8.319], [5.219, 3.653, 9.859], [6.591, 0.09, 11.623], [4.424, 7.41, 6.884], [8.371, 7.232, 11.553], [5.634, 8.903, 5.334], [5.679, 5.719, 11.844], [5.898, 2.932, 12.63], [9.16, 6.843, 7.677], [8.917, 5.226, 5.626], [2.954, 1.739, 9.944], [8.022, 7.302, 9.984], [3.354, 1.25, 6.815], [6.888, 8.104, 7.659], [1.364, 5.292, 12.598], [7.098, 3.296, 6.042], [4.581, 2.198, 6.303], [8.854, 0.055, 7.469], [4.079, 0.738, 10.566], [4.843, 1.571, 12.949], [1.863, 7.658, 7.761], [9.186, 10.205, 16.287], [4.624, 6.903, 12.125], [5.191, 0.559, 17.252], [8.114, 7.74, 5.391], [9.25, 1.542, 24.652], [1.647, 8.533, 19.465], [8.174, 5.068, 21.033], [6.441, 1.539, 24.702], [9.251, 5.044, 24.65], [0.149, 1.465, 20.646], [1.511, 3.29, 22.89], [4.006, 8.54, 24.653], [5.496, 1.403, 20.766], [2.895, 8.549, 21.101], [4.298, 6.811, 20.562], [0.045, 10.288, 24.279], [5.424, 5.07, 20.784], [4.256, 3.324, 20.599], [4.001, 1.546, 24.648], [2.958, 1.634, 20.858], [7.879, 1.541, 23.179], [5.731, 3.199, 19.181], [4.042, 6.79, 22.693], [7.233, 6.211, 12.15], [9.257, 8.542, 24.652], [3.357, 3.911, 18.665], [5.426, 8.659, 20.745], [3.998, 5.044, 24.654], [6.44, 5.04, 24.703], [4.036, 3.297, 22.693], [6.87, 5.112, 19.286], [5.295, 6.791, 24.279], [6.902, 8.498, 19.358], [2.63, 5.042, 23.177], [9.689, 3.282, 20.528], [9.451, 6.754, 20.599], [4.899, 3.544, 17.3], [6.761, 3.291, 22.889], [0.048, 6.791, 24.274], [8.248, 3.266, 19.116], [1.097, 5.44, 17.136], [8.205, 1.542, 21.073], [0.21, 5.167, 20.651], [9.287, 3.29, 22.695], [1.694, 5.066, 19.205], [9.578, 10.256, 20.533], [7.878, 5.041, 23.178], [4.231, 10.316, 20.568], [9.29, 10.289, 22.695], [1.192, 5.041, 24.7], [8.149, 6.809, 19.064], [7.039, 1.585, 19.444], [1.191, 1.54, 24.706], [6.448, 8.542, 24.704], [6.765, 10.29, 22.887], [5.291, 3.291, 24.277], [8.113, 8.502, 21.022], [6.972, 8.398, 16.98], [6.766, 6.792, 22.892], [5.298, 10.289, 24.277], [1.514, 10.291, 22.89], [4.041, 10.288, 22.696], [3.883, 1.542, 17.449], [9.291, 6.792, 22.692], [6.467, 1.671, 17.175], [2.634, 8.542, 23.179], [2.627, 1.541, 23.18], [2.857, 6.861, 19.132], [2.886, 4.96, 21.002], [1.517, 6.793, 22.885], [1.537, 3.012, 15.096], [0.041, 3.29, 24.279], [0.17, 8.42, 20.843], [7.883, 8.541, 23.18], [1.198, 8.539, 24.702], [4.998, 10.48, 15.773], [6.325, 4.853, 17.34], [6.25, 7.119, 15.191], [7.783, 1.635, 15.249], [10.073, 9.804, 15.648], [1.105, 1.411, 16.534], [5.671, 6.864, 19.054], [1.626, 1.376, 18.918], [0.363, 10.041, 18.907], [10.101, 6.979, 16.463], [8.067, 10.289, 19.137], [6.602, 7.735, 16.091], [0.646, 3.348, 19.007], [3.497, 1.507, 15.088], [0.467, 9.445, 15.014], [9.908, 2.611, 15.612], [5.556, 10.245, 18.627], [4.576, 3.173, 15.396], [0.122, 4.189, 13.804], [8.133, 0.191, 13.814], [0.358, 6.897, 18.626], [0.664, 2.327, 15.786], [0.306, 6.446, 17.295]]}, "structure_after_r2SCAN": {"cell_angstrom": [10.5, 10.5, 30.0], "elements": "Si O Si O O O O O O Si O O Si O O O Si O O O Si O O O Si O O O O O Si O Si Si Si Si Si Si O O O O O Si Si O O O Si O O Si O Si Si O O Si O Si O O O O Si O O O O O Si O O Hf O O O O O O O O Hf Hf O Hf O O Hf O O O O O O O O O Hf Hf Hf Hf Hf Hf Hf O Hf O O O O O Hf Hf Hf Hf O O O Hf O O O Hf O O O Hf O O O O O Hf Hf O O O O Hf O Hf O O O O Gd C O O Gd O O O C O Gd O O O O Gd O O C C", "tags": "0010100110000100011111110000010100001110001101101101011001100100011011102112212211121121212121122212121112211112112122112222112222121221121212211111111111111111111111", "positions_angstrom": [[4.132, 8.754, 5.996], [2.688, 8.373, 5.294], [8.198, 10.189, 12.133], [7.721, 10.191, 6.357], [8.409, 8.589, 12.16], [3.812, 10.216, 6.604], [1.936, 1.716, 6.114], [6.202, 2.732, 10.891], [3.438, 9.019, 18.479], [5.612, 3.394, 6.708], [0.353, 2.418, 8.204], [10.269, 0.332, 6.71], [8.254, 7.881, 8.531], [1.416, 6.287, 10.044], [8.756, 3.938, 7.966], [3.432, 5.638, 8.414], [9.342, 2.672, 8.797], [1.52, 1.544, 10.706], [2.099, 7.732, 12.124], [5.536, 5.157, 10.298], [3.637, 7.942, 11.596], [5.384, 4.307, 12.755], [3.709, 3.152, 10.146], [9.98, 6.646, 11.751], [0.407, 1.832, 6.666], [3.043, 1.366, 8.383], [9.001, 9.326, 8.514], [4.945, 4.82, 6.284], [0.233, 7.231, 5.615], [9.486, 0.418, 11.392], [9.237, 6.753, 6.054], [3.505, 7.853, 9.961], [8.638, 3.799, 6.339], [2.546, 6.866, 9.039], [3.883, 5.871, 6.859], [1.753, 7.31, 6.141], [1.107, 6.472, 11.638], [5.137, 0.158, 11.585], [4.28, 9.364, 12.192], [9.83, 2.774, 5.838], [2.514, 5.866, 5.964], [5.71, 3.415, 8.312], [9.589, 2.797, 10.375], [10.451, 1.773, 11.343], [7.04, 8.724, 6.138], [7.356, 2.704, 13.418], [0.075, 2.384, 12.81], [8.46, 1.379, 8.319], [5.266, 3.612, 9.858], [6.714, -0.13, 11.348], [4.424, 7.41, 6.884], [8.445, 7.128, 11.519], [5.634, 8.903, 5.334], [5.74, 5.628, 11.848], [6.041, 2.811, 12.546], [9.16, 6.843, 7.677], [8.917, 5.226, 5.626], [2.988, 1.692, 9.95], [8.03, 7.266, 9.967], [3.354, 1.25, 6.815], [6.888, 8.104, 7.659], [1.51, 5.251, 12.568], [7.098, 3.296, 6.042], [4.581, 2.198, 6.303], [8.854, 0.055, 7.469], [4.123, 0.611, 10.434], [5.065, 1.378, 12.718], [1.863, 7.658, 7.761], [9.409, 9.799, 15.998], [4.674, 6.815, 12.14], [5.598, -0.406, 16.769], [8.114, 7.74, 5.391], [9.759, 0.576, 24.069], [2.141, 7.568, 18.875], [8.675, 4.076, 20.44], [6.95, 0.573, 24.119], [9.76, 4.078, 24.067], [0.629, 0.509, 20.038], [2.02, 2.324, 22.308], [4.515, 7.574, 24.07], [5.99, 0.406, 20.203], [3.377, 7.583, 20.522], [4.797, 5.852, 19.99], [0.554, 9.323, 23.696], [5.91, 4.149, 20.234], [4.774, 2.355, 20.07], [4.51, 0.581, 24.065], [3.469, 0.66, 20.298], [8.387, 0.575, 22.596], [6.283, 2.284, 18.749], [4.551, 5.824, 22.11], [7.284, 6.142, 12.114], [9.766, 7.576, 24.07], [3.875, 2.96, 18.193], [5.911, 7.663, 20.177], [4.507, 4.078, 24.071], [6.949, 4.074, 24.12], [4.545, 2.331, 22.11], [7.373, 4.153, 18.731], [5.804, 5.825, 23.696], [7.384, 7.534, 18.808], [3.138, 4.076, 22.594], [10.179, 2.318, 19.933], [9.92, 5.804, 20.053], [5.387, 2.532, 16.843], [7.27, 2.325, 22.306], [0.557, 5.825, 23.692], [8.783, 2.244, 18.51], [1.764, 4.515, 16.526], [8.705, 0.592, 20.504], [0.704, 4.262, 20.041], [9.796, 2.324, 22.112], [2.229, 4.088, 18.685], [10.075, 9.295, 19.958], [8.387, 4.075, 22.596], [4.721, 9.342, 20.002], [9.799, 9.323, 22.112], [1.7, 4.075, 24.117], [8.632, 5.856, 18.513], [7.518, 0.614, 18.896], [1.7, 0.574, 24.123], [6.956, 7.576, 24.122], [7.273, 9.324, 22.304], [5.799, 2.325, 23.694], [8.608, 7.529, 20.462], [7.494, 7.489, 16.464], [7.275, 5.826, 22.309], [5.807, 9.323, 23.694], [2.023, 9.325, 22.308], [4.55, 9.322, 22.113], [4.344, 0.623, 17.073], [9.8, 5.826, 22.11], [6.827, 0.771, 16.692], [3.142, 7.576, 22.596], [3.136, 0.575, 22.597], [3.317, 5.887, 18.583], [3.378, 4.0, 20.453], [2.026, 5.827, 22.302], [2.1, 2.228, 14.683], [0.55, 2.324, 23.696], [0.659, 7.43, 20.224], [8.391, 7.575, 22.597], [1.706, 7.573, 24.119], [5.247, 9.463, 15.364], [6.989, 3.693, 16.77], [6.346, 6.173, 14.897], [8.258, 1.658, 15.043], [10.22, 9.19, 15.421], [1.655, 0.486, 15.934], [6.151, 5.876, 18.449], [2.131, 0.413, 18.292], [0.844, 9.063, 18.334], [10.462, 5.611, 15.772], [8.538, 9.308, 18.623], [6.898, 6.814, 15.686], [1.148, 2.427, 18.444], [3.883, 0.546, 14.57], [0.517, 8.589, 14.828], [10.542, 2.037, 15.548], [6.042, 9.263, 18.114], [4.898, 2.332, 15.017], [0.78, 4.005, 14.06], [8.119, 0.104, 13.668], [0.799, 5.988, 17.88], [1.232, 1.581, 15.408], [0.808, 5.398, 16.681]]}, "run_times": ["melt and quench of 2 cells with the learned potential PET-MAD, 64 runs (166 atoms): 3,452 to 7,091 s each on 4 vCPUs (AMD EPYC).", "r²SCAN relaxation in VASP, 126 runs (166 atoms): 1,033 to 8,499 s each on 16 vCPUs (AMD EPYC, Intel Xeon).", "HSE06 single point in VASP, 4 runs (166 atoms): 1,476 to 3,916 s each on 16 vCPUs (AMD EPYC)."]}